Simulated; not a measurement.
{"formula": "ZnBe3Se4", "space_group": "P-43m", "property": "point defect", "of": {"defect": "Be vacancy"}, "method": {"name": "r²SCAN supercell at one k-point, searched from several starting structures in PBEsol, corrected for its size, and set against HSE06's band edges", "program": "VASP 6.6.1, with our DFT code for the band edges and the permittivity, and pydefect 0.10.1 for the correction", "known_error": "This sort of defect wasn't checked systematically, but donors' levels deeper than 0.1 eV were 0.4 eV from measured ones on average, and anion vacancies' 0.6 eV, and localised holes were up to 0.8 eV too deep; formation energies were 0.5 eV off for Schottky and Frenkel pairs, nearly all in halides, and a like calculation of neutral oxygen vacancies was 0.8 eV off."}, "notes": ["At a charge of 0 or above, the vacancy's holes can bond the anions around it in many ways. So further starting structures brought those anions together, or moved one towards the empty site. The most promising new structures, if any, were also relaxed in r²SCAN, and count where it finds them clearly lower. A still lower one isn't ruled out.", "The remaining notes are on the crystal's structure and ground state.", "The gap in r²SCAN is typically 20 to 30% too narrow, by our tests."], "caution": "Some of these results are doubtful; see the notes after them.", "structure": {"cell": {"a": 5.293}, "sites": [["Zn", "1a", 0, 0, 0], ["Be", "3c", 0, 0.5, 0.5], ["Se", "4e", 0.2618, 0.2618, 0.2618]], "relaxed_in": "r²SCAN", "starting_structure": "a calculated one, made by putting other elements into a structure from the Materials Project or the Crystallography Open Database and relaxing it with the learned potential PET-OMat"}, "values": {"host_band_gap_eV": 3.56, "stable_charges": null, "transition_levels": [{"charges": "0/-1", "above_valence_band_eV": null, "below_conduction_band_eV": null}, {"charges": "-1/-2", "above_valence_band_eV": 1.24, "below_conduction_band_eV": 2.32}], "formation_energy_with_fermi_level_at_valence_band_top_eV": {"+2": 1.95, "0": null, "-1": 2.57, "-2": 3.81}, "formation_energy_with_fermi_level_in_mid_gap_eV": 0.25, "growth_for_these_energies": {"favours_the_defect": "most", "chemical_potentials_from_elements_at_0_K_eV": {"Be": -1.88}, "in_equilibrium_with": ["the phases into which the crystal would decompose, in its place", "elemental Se", "solid BeSe from the Materials Project"]}, "opposite_growth": {"chemical_potentials_from_elements_at_0_K_eV": {"Be": -0.18}, "in_equilibrium_with": ["the phases into which the crystal would decompose, in its place", "elemental Zn", "solid BeSe from the Materials Project", "solid ZnSe from the Materials Project"], "adds_to_formation_energy_eV": 1.7}, "unpaired_electrons": {"-1": 1, "-2": 0}, "capture_of_a_carrier": {"charge_before": -1, "captures": "electron", "zero_phonon_line_eV": 2.32, "relaxation_energy_eV": 0.29, "mean_phonon_energy_meV": 47, "huang_rhys_factor": 6.2, "classical_barrier_to_nonradiative_capture_eV": 3.51, "emission_peak_if_radiative_eV": 2.03, "emission_width_at_300_K_eV": 0.33}}, "ground_state": {"method": "r²SCAN", "program": "our DFT code", "energy_above_hull_meV_per_atom": 25, "magnetic_order": "none"}, "notes_on_the_results": {"notes": ["Charges from +4 to −2 were calculated, in a supercell of 64 atoms whose images lie 10.6 Å apart. There, at one mean-value k-point, away from Γ, VASP relaxed 26 defect structures with PBEsol, and then, with r²SCAN, the best at each charge that the defect held. A relaxation stops, often at its first step in the second functional, once it is predicted to gain under 4 meV more in the first or 8 meV in the second, and that gain is counted. One that runs out of steps may have up to 50 meV left. The size correction (after Kumagai and Oba) uses a static permittivity of 8.1.", "Aligned by the mean electrostatic potential, HSE06's valence-band top lies 0.34 eV below r²SCAN's, and its conduction-band bottom 0.06 eV above r²SCAN's, whose gap is 3.17 eV with the supercell's settings. Unless it is said below, a deep level stays put while those edges move, so its depth changes by that edge's shift.", "At the level (−1/−2) the hole is localised on a single Se (one with 2 Be and 1 Zn neighbours), though it is at the point of spreading. Its energy is taken from the orbital that it empties, in the distorted cell with that orbital filled, since r²SCAN would spread it out, and moves with the valence-band top from r²SCAN to HSE06.", "At a charge of −2, its 4 nearest Se (at first 2.26 Å away) move by under 0.05 Å on average. At a charge of +2, one Se atom nearby moves 2.6 Å, into the empty site, and then has 3 Se at 2.47 to 2.65 Å. At a charge of −1 the defect has the localised hole. 53% of its orbital is on one Se, with 7% on another Se nearby. The first Se's 2 bonds to Be, of 2.18 Å, lengthen by 0.07 Å, and its bond to Zn, of 2.35 Å, lengthens by 0.06 Å. The Se moves 0.18 Å relative to those neighbours.", "These energies put the crystal 25 meV per atom above its competing phases of other formulas, which is within the functional's error, so it is taken as level with them, which narrows the chemical potentials' range or fixes them.", "At a charge of −1 the defect can capture an electron from the conduction-band bottom, which frees 2.32 eV. The atoms then move, by 2.2 amu^½ Å in mass-weighted distance, and give 0.29 eV to phonons, so the emission peaks at 2.03 eV. Of that relaxation, 0.06 eV is the correction for the cell's size, mostly for the ions' polarisation beyond it. The motion and its forces are only those within the cell. By the forces that set off that motion, the phonons' mean energy is 47 meV, and so the Huang–Rhys factor is 6.2. That makes the band 0.28 eV wide at half its height in the cold, and 0.33 eV at 300 K. The two states' parabolas cross 3.5 eV up, which is the classical barrier to capture without light. Any error in HSE06's gap passes into these energies. Stiff modes rule the phonons' mean energy, so the Huang–Rhys factor is a lower bound. In our tests in GaN, this method's emission peaks were 0.15 to 0.9 eV too low.", "These further numbers aren't settled. States at a charge of +1 and 0 aren't counted, since this method can't put a further, loosely held hole on the same footing as the trapped first one. If they are counted, then by r²SCAN's own states, at +4, +3, +2, +1, 0, −1 and −2, without the trapped one, (+2/0) lies 0.27 eV above the valence-band top, (0/−1) lies 0.45 eV above the valence-band top and the metastable (+2/+1) lies 0.48 eV above the valence-band top. A carrier in a wide orbital is counted from its band edge there, and moves with it from r²SCAN to HSE06. The energy of so spread a hole depends on the cell. At its one k-point, the perfect crystal's highest filled level lies 0.15 eV below the valence-band top.", "Whether a charge more positive than 0 is stable isn't known, since that turns on an energy that this method can't give.", "These numbers aren't settled, and are only for information. The charges that came out stable are +2, −1 and −2. With the Fermi level at the valence-band top, the formation energy came out at 2.19 eV at a charge of +3 and 2.38 eV or less at 0. A bound isn't a run's energy, but that of the next charge with a weakly bound carrier added. Counted from the valence-band top, the runs put the level (+2/−1) at 0.21 eV.", "With the Fermi level less than 1.66 eV below the conduction-band bottom its energy is below zero, so it would form until it had pushed the Fermi level back.", "At a charge of +2 it has in effect become Se on Be's site beside a vacancy of Se. No barrier to that change was calculated, so a plain vacancy may persist, with other levels. Only the nearest neighbours are listed, so longer bonds may be left out. HSE06 often makes so wide a gap too narrow, by a few tenths of an eV or, in the widest, by over 2 eV, so levels may lie further from one edge or both than is given, and one just inside the true gap may be missed. The edges' error also passes into the formation energies of charged states, and of those with a shallow or localised carrier."]}, "run_times": {"this_property": ["Our DFT code, r²SCAN single point (8 atoms, 54 k-points): 6 s on 4 vCPUs (AMD EPYC).", "Our DFT code, HSE06 single point (8 atoms, 32 k-points): 10 s on 16 vCPUs (AMD EPYC).", "Our DFT code, r²SCAN single point with band energies (8 atoms, 128 k-points, bands at 4 k-points): 9 s on 4 vCPUs (AMD EPYC).", "Our DFT code, r²SCAN DFPT Γ-point phonons, permittivity and Born charges with their ground state (8 atoms, 54 k-points, further k-points of its own for the field's response): 44 s on 4 vCPUs (AMD EPYC).", "pydefect, finite-size charge corrections, 30 runs: 2 to 4 s each on 4 vCPUs (AMD EPYC), summing to 75 s.", "Its runs, timed or not, include those on the perfect crystal, and any on an element, but not those behind its hull of competing phases."]}}